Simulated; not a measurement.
{"property": "adsorption energy", "adsorbate": "CoCp2", "adsorbate_name": "bis(cyclopentadienyl)cobalt", "adsorbate_formula": "C10H10Co", "surface": "bare rutile SnO₂(110)", "series": ["Adsorption of the compounds MCp2 on bare rutile SnO₂(110), changing the central atom M", "Adsorption of CoCp2 on bare oxides, changing the oxide", "Adsorption of CoCp2 on rutile SnO₂(110), changing how the surface is ended"], "definition": "The energy of the slab with one adsorbate, less those of the relaxed clean slab and the free adsorbate, so that a negative one means binding. It has no zero-point, thermal or spin–orbit term.", "method": "Plane-wave PAW DFT, with a dipole correction and Gaussian smearing of 0.01 eV, extrapolated to none. r²SCAN+rVV10 relaxed the slabs at a cutoff of 570 eV with the Γ point. rev-vdW-DF2, RPBE-D3 and HSE06-D3 are self-consistent single points on those structures, at 510 eV. D3 is the dftd3 library's, with zero damping for RPBE and Becke–Johnson damping for HSE06. The free adsorbate is in a box, at Γ, relaxed from a conformer that the learned potential OrbMol chose. The DFT code's cutoffs are the middle of a smooth edge, and its single points have its search for lower electronic states. Its runs with the adsorbate are spin-polarised, with the total moment held. This state may have a partly filled band, so it and the clean slab also had single points with a Γ-centred 3×3 mesh, with a free moment, which ended at 0.0 μB. Those raise its energy in r²SCAN+rVV10 by 0.30 eV (11% of the first value), and give the values here. A rise from filling a band belongs to this coverage, and would be smaller for a more dilute adsorbate. The structures were relaxed on the first mesh, from which the levels, moments and other properties come too. The lowest few structures were ranked again on the denser mesh, which gives the other relaxed structures' energies.", "slab": "The slab was cut from the bulk crystal, with 4 trilayers, of which the lowest 2 are held. Its back is bare and relaxed. Its cell has 96 O and 48 Sn, and one adsorbate on one side, which is 0.78 per nm².", "search": "The learned potential PET-MAD with D3 and another learned potential proposed poses from 240 starts and 48 further moves. DFT took a few steps in 14 trials, and went on to relax 4. The search was for the whole molecule, and didn't look for its reactions, whose products may lie much lower. A further search with PET-MAD, from 80 more starts, let the molecule's ligands slip on its metal, and DFT's trials include its best whole poses. Starts were put in contact, so a barrier may lie between the gas and a structure here.", "known_errors": "Against 25 measured energies of small molecules on bare MgO, TiO₂ and ZnO, r²SCAN+rVV10 passed our check. It missed them by 0.12 eV on average (20% of their mean), always binding too strongly, and changes between like cases by 0.08 eV (23%). The other methods' errors in the energies were 9% in rev-vdW-DF2, 17% in RPBE-D3, 24% in HSE06-D3 and 19% in ωB97M-V. None of those adsorbates had Co, so this case counts as unchecked. In 76 adsorptions of molecules on silicon and, less often, its oxide and nitride, mostly weak ones, the mean differences from our values corrected to CCSD(T) were 8% (0.05 eV) for r²SCAN+rVV10, 10% for rev-vdW-DF2, 12% for ωB97M-V, 15% for RPBE-D3 and 17% for HSE06-D3. In 70 random cases, two searches that were at least as thorough as this one differed by over 0.05 eV in five (by up to 1.2 eV, or about 50%), and in a sixth only one of them found a minimum with the molecule whole. So a lower structure is missed in a few per cent or more. In 25 cases, 1.3 to 2 times the area moved the energy by 0.02 eV on average (1%), and 0.19 at most. In 27 cases on nine crystalline faces, a slab half as thick again moved it by 0.01 eV on average (1%) and 0.08 at most, but on rutile TiO₂(110) the thickness moved it by up to 0.3 eV (12%).", "notes": ["Binding on this face changes with the number of layers. On the bare slab, split water is bound about 0.1 eV (6%) more weakly than with five or six."], "doubts": ["Some of these results are doubtful; see the notes after them."], "adsorption_energy_eV": {"r²SCAN+rVV10": -2.34, "rev-vdW-DF2": -2.59, "RPBE-D3": -2.4, "HSE06-D3": null}, "why_null": {"HSE06-D3": "It was run only on the first mesh, which is too coarse for this state."}, "agreement": "The 3 functionals agree on the sign. They span 0.25 eV, or 11% of r²SCAN+rVV10's value.", "energy_from_the_free_adsorbate_on_the_first_mesh_which_is_too_coarse_eV": {"r²SCAN+rVV10": -2.64, "rev-vdW-DF2": -2.88, "RPBE-D3": -2.7, "HSE06-D3": -2.35}, "log10_of_the_desorption_rate_per_s": {"about": "Only an estimate, which takes the binding energy for the barrier. Its prefactor of 1e16 per second is assumed, and could be off by two or three powers of ten. Each 0.1 eV of error in the energy is about another, and r²SCAN+rVV10 mostly binds too strongly, so the true rate is probably higher, and may lie outside the range. A reaction may come first.", "150 °C": {"r²SCAN+rVV10": -12, "range_over_the_functionals": [-15, -12]}, "300 °C": {"r²SCAN+rVV10": -5, "range_over_the_functionals": [-7, -5]}}, "in_r²SCAN+rVV10": {"geometry": {"about": "A bond here is a distance within 0.4 Å of the sum of two covalent radii, or 0.3 Å with H.", "binding": "No atom of it is within bonding distance of the surface, and it has no ordinary hydrogen bond.", "pair_that_comes_nearest_to_a_bond_ang": {"adsorbate H to surface O": 2.13}, "height_of_its_lowest_C_over_the_outermost_O_ang": 1.85, "its_most_changed_bonds_free_and_adsorbed_ang": {"Co–C": [[2.123, 2.017], [2.123, 2.017], [2.11, 2.03], [2.109, 2.03]], "C–C": [[1.405, 1.431], [1.405, 1.431], [1.442, 1.426], [1.442, 1.426]], "C–H": [[1.078, 1.09], [1.079, 1.09], [1.079, 1.09], [1.078, 1.089]]}, "largest_move_in_the_slab_but_for_H_ang": {"O": 0.07}, "shortest_distance_to_its_periodic_images_ang": 6.84}, "parts_of_the_energy_on_the_first_mesh_eV": {"straining_the_slab": 0.21, "straining_the_adsorbate": 0.32, "joining_the_two_in_those_shapes": -3.17}, "rVV10's_term_within_the_whole_eV": -0.56, "bader_charges_e": {"net_on_the_adsorbate's_atoms": 0.87}, "dipole_of_the_free_adsorbate_debye": 0.04, "shift_of_the_vacuum_level_on_adsorption_eV": -3.21, "moments_muB": {"free_adsorbate": 1.0, "clean_slab": 0.0, "slab_with_the_adsorbate": 1.0, "of_which_on_the_adsorbate_by_hirshfeld": 0.0, "largest_on_an_atom_of_the_slab": {"Sn": 0.04}}, "other_relaxed_structures": [{"binding": "1 of its C is bonded to 1 O of the surface.", "closest_bonds": ["adsorbate C (which had bonds to 2 C, 1 H and 1 Co) to surface O (which had bonds to 2 Sn), 1.52 Å"], "energy_from_the_same_zero_eV": -1.83}], "structure": {"about": "In Å, from the slab's nearest atom, with z along the outward normal.", "cell_ang": [[11.709, 0.0, 0.0], [4.018, 10.997, 0.0], [0.0, 0.0, 34.0]], "adsorbate": ["Co 0.58 -3.61 2.85", "C -0.75 -4.54 4.05", "C -0.09 -5.48 3.21", "C -0.34 -5.12 1.85", "C -1.16 -3.95 1.85", "C -1.41 -3.59 3.21", "H -0.72 -4.52 5.13", "H 0.53 -6.30 3.52", "H 0.11 -5.67 1.02", "H -1.52 -3.35 1.02", "H -1.97 -2.73 3.52", "C 2.57 -3.62 3.20", "C 2.31 -3.27 1.85", "C 1.49 -2.10 1.85", "C 1.25 -1.74 3.20", "C 1.91 -2.68 4.04", "H 3.13 -4.49 3.52", "H 2.67 -3.87 1.01", "H 1.05 -1.55 1.01", "H 0.63 -0.91 3.52", "H 1.88 -2.70 5.12"], "nearest_atoms_of_the_slab": ["O 0.00 0.00 0.00", "O -2.61 -1.83 0.00", "O 3.78 -5.40 0.00", "O 1.17 -7.23 0.00", "O 1.30 -4.63 -1.29", "O -0.13 -2.59 -1.29", "O -1.32 -6.47 -1.29", "O 3.92 -2.80 -1.29", "O -2.75 -4.42 -1.29", "O 2.49 -0.76 -1.29", "Sn 1.90 -2.70 -1.63", "Sn -0.73 -4.53 -1.63", "Sn -1.34 -0.86 -1.21", "Sn 2.51 -6.37 -1.21", "Sn -3.96 -2.70 -1.19", "Sn 1.29 0.97 -1.19", "Sn -0.12 -8.20 -1.19", "Sn 5.13 -4.53 -1.19", "O -5.27 -3.62 0.00"]}}, "orbital_levels_from_the_vacuum_eV": {"about": "A thin slab's edges differ from a thick crystal's, and may be those of either face. An empty level within 1.2 eV of the vacuum is left out.", "r²SCAN+rVV10": {"clean_slab_over_the_whole_zone": {"highest_filled": -7.83, "lowest_empty": -6.4}, "free_adsorbate": {"highest_filled": -3.04, "lowest_empty": -2.17}, "with_the_adsorbate_on_the_mesh": {"highest_filled": -3.51, "lowest_empty": -3.44, "shares_of_those_on_the_adsorbate": [0.02, 0.02]}}, "HSE06": {"clean_slab_over_the_whole_zone": {"highest_filled": -8.64, "lowest_empty": -6.22}, "free_adsorbate": {"highest_filled": -3.93, "lowest_empty": -1.5}, "with_the_adsorbate_on_the_mesh": {"highest_filled": -3.45, "lowest_empty": -3.24, "shares_of_those_on_the_adsorbate": [0.02, 0.02]}}}, "notes_on_the_results": {"doubts": ["In HSE06, the DFT code gave the warning gap_may_close for the slab with the adsorbate.", "Its unpaired spin is spread over the slab in r²SCAN+rVV10. A self-trapped state, which could be lower, above all in a hybrid, wasn't searched for.", "With the adsorbate the slab has little or no gap in r²SCAN+rVV10, so the energy may depend more than usual on the cell, the mesh and the functional."]}, "runs_below": "They are those on the slab with its adsorbate, and any that ran out of memory. The references' had like inputs, and are left out with their warnings. The first steps were stopped after six on purpose, which the DFT code can call a failure.", "run_times": ["relaxations with a learned potential, and not DFT (165 atoms): 47 s on one shared H100.", "search for poses with the learned potential PET-MAD-S 1.6.0 and D3, 2 runs (165 atoms): 1,866 to 1,976 s each on 16 vCPUs (AMD EPYC).", "r²SCAN+rVV10 first steps from several poses in the DFT code, 3 runs (165 atoms): 991 to 2,373 s each on 8 vCPUs (AMD EPYC, Intel Xeon).", "r²SCAN+rVV10 relaxation, 4 runs (165 atoms): 163 to 2,056 s each on 8 vCPUs (Intel Xeon).", "run in the DFT code that needed more memory: 664 s on 8 vCPUs (Intel Xeon).", "r²SCAN+rVV10 first steps from several poses in the DFT code (165 atoms): 699 s on 16 vCPUs (Intel Xeon).", "r²SCAN+rVV10 single point, 2 runs (165 atoms): 280 to 518 s each on 8 vCPUs (AMD EPYC).", "rev-vdW-DF2 and RPBE single points (165 atoms): 986 s on 8 vCPUs (Intel Xeon).", "HSE06 single point (165 atoms): 1,508 s on 16 vCPUs (Intel Xeon).", "r²SCAN+rVV10 single point, 2 runs (165 atoms): 529 to 1,113 s each on 32 vCPUs (AMD EPYC, Intel Xeon).", "rev-vdW-DF2 single point (165 atoms): 369 s on 32 vCPUs (AMD EPYC).", "RPBE single point (165 atoms): 655 s on 32 vCPUs (Intel Xeon)."]}